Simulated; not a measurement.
{"formula": "BaSiN2", "space_group": "Cmce", "property": "point defect", "of": {"defect": "interstitial H"}, "method": {"name": "DD-RSH-CAM supercell at one k-point, with the atoms held where r²SCAN left them after a search in PBEsol, and corrected for its size", "program": "VASP 6.6.1, with our DFT code for the band gap and the permittivities, and pydefect 0.10.1 for the correction", "known_error": "Hydrogen's levels were 0.13 eV from measured ones on average in eight semiconductors, though in wide gaps it came out deep where a shallow state is also seen."}, "notes": ["Charges from +1 to −1 were calculated, in a supercell of 64 atoms whose images lie 9.9 Å apart. There, at one mean-value k-point, away from Γ, VASP relaxed twelve defect structures with PBEsol, and then, with r²SCAN, the best at each charge that the defect held. A relaxation stops, often at its first step in the second functional, once it is predicted to gain under 4 meV more in the first or 8 meV in the second, and that gain is counted. One that runs out of steps may have up to 50 meV left. The size correction (after Kumagai and Oba) uses a static permittivity of 14.2 to 15.8 by axis.", "Only its likeliest places were calculated, so a lower one may have been missed. Only the nearest neighbours are listed, so longer bonds may be left out.", "The remaining notes are on the crystal's structure and ground state.", "The gap in r²SCAN is typically 20 to 30% too narrow, by our tests."], "structure": {"cell": {"a": 5.612, "b": 11.447, "c": 7.594}, "sites": [["Ba", "8f", 0, 0.1639, 0.0639], ["Si", "8f", 0, 0.0487, 0.6402], ["N", "8e", 0.25, 0.4045, 0.25], ["N", "8f", 0, 0.1012, 0.4201]], "relaxed_in": "r²SCAN", "starting_structure": "a measured one from the Crystallography Open Database"}, "values": {"host_band_gap_eV": 4.79, "stable_charges": [1, -1], "transition_levels": [{"charges": "+1/-1", "above_valence_band_eV": 3.09, "below_conduction_band_eV": 1.71}]}, "ground_state": {"method": "r²SCAN", "program": "our DFT code", "energy_above_hull_meV_per_atom": 0, "magnetic_order": "none"}, "notes_on_the_results": {"notes": ["VASP then ran DD-RSH-CAM on three of the defect's structures and on the perfect cell, with the atoms held. Those are the states that were stable in r²SCAN or might become so, and the hybrid hasn't tested any other charge. The valence-band top is the perfect cell's highest level, moved by r²SCAN's step from its k-point to the true top, and the gap of 4.8 eV is DD-RSH-CAM's by our DFT code. DD-RSH-CAM's share of exact exchange falls from 100% at short range to 20% at long range, which is the inverse of the crystal's electronic permittivity, and is half way between at 0.3 Å.", "As the Fermi level rises through the gap, the defect's charge goes from +1 to −1. (+1/−1) lies 3.09 eV above the valence-band top and 1.71 eV below the conduction-band bottom. It takes more than one electron at once (negative U), and there the charge 0 lies 0.65 eV higher.", "Counting from the valence-band top, the study from r²SCAN's energies, in HSE06's gap of 4.1 eV, has (+1/−1) at 2.52 eV. That puts (+1/−1) 1.60 eV below HSE06's conduction-band bottom.", "At a charge of +1, it has 1 N at 1.01 Å. At a charge of −1, it has 1 Si at 1.67 Å and 2 Ba at 2.18 to 2.31 Å."]}, "run_times": {"this_property": ["Our DFT code, r²SCAN DFPT permittivity and Born charges with their ground state (16 atoms, 45 k-points, further k-points of its own for the field's response): 13 s on 16 vCPUs (AMD EPYC).", "Our DFT code, RPA@r²SCAN dielectric matrix at one q-point with its ground state (16 atoms, 3 k-points, 1,017 empty bands, 150 eV screening cutoff): 18 s on 16 vCPUs (AMD EPYC).", "Our DFT code, DD-RSH-CAM single point (16 atoms, 32 k-points): 37 s on 16 vCPUs (AMD EPYC).", "Our DFT code, DD-RSH-CAM's screened stand-in single point with band energies (16 atoms, 32 k-points, bands at 4 k-points): 79 s on 16 vCPUs (AMD EPYC).", "Our DFT code, r²SCAN single point (16 atoms, 45 k-points): 7 s on 4 vCPUs (AMD EPYC).", "Our DFT code, HSE06 single point with band energies (16 atoms, 32 k-points, bands at 4 k-points): 44 s on 16 vCPUs (AMD EPYC).", "Our DFT code, r²SCAN single point with band energies (16 atoms, 90 k-points, bands at 4 k-points): 12 s on 4 vCPUs (AMD EPYC).", "Our DFT code, r²SCAN DFPT Γ-point phonons, permittivity and Born charges with their ground state (16 atoms, 45 k-points, further k-points of its own for the field's response): 33 s on 16 vCPUs (AMD EPYC).", "pydefect, finite-size charge corrections, 14 runs: 2 to 3 s each on 4 vCPUs (AMD EPYC), summing to 38 s.", "Its runs, timed or not, include those on the perfect crystal, and the semilocal search for the defect's structures."]}}